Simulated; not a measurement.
{"formula": "LiTl3Np2Te6", "space_group": "C2/m", "property": "effective masses", "method": {"name": "r²SCAN+rVV10 without spin–orbit coupling or phonons, as the bare bands' conductivity masses, averaged over each edge's carriers at 300 K", "program": "The DFT code and BoltzTraP2 26.3.1", "known_error": "We have no test on magnets or on bands as narrow as its electrons', whose masses depend strongly on the functional, and whose real carriers often hop as small polarons."}, "notes": ["A carrier's mass is the harmonic mean over directions.", "The distance to the next band is the least at one k-point, among the states within 0.1 eV of the edge.", "The moments are held in their order, which a real crystal may have lost at 300 K. Another order, even of nearly the same energy, can halve or double a heavy mass.", "In reality an actinide's 5f bands are much changed by spin–orbit coupling and by correlation, which are left out, so the figures for any edge that is made of them are only a rough guide.", "Coordinates of k are in the reciprocal axes of the conventional cell.", "The remaining notes are on the crystal's structure and ground state.", "A partly filled 5f shell has several states in r²SCAN, and a calculation can end in one that is up to 0.1 eV per atom above the lowest, with another gap and another ranking of the magnetic orders.", "The ground state's moments on neptunium are the spins alone, without the orbital moments that spin–orbit coupling brings. The real moments on neptunium, and their order, may be quite different, or they may vanish.", "With moments on an open 5f shell, the gap in r²SCAN+rVV10 was typically one to two thirds of HSE06's in our tests, both without spin–orbit coupling, which may narrow them.", "With spin–orbit coupling a gap in r²SCAN+rVV10 is usually too narrow, so it needn't be nearer the real one than the gap without.", "r²SCAN+rVV10 can choose the wrong magnetic order, or give one to a crystal that really has none."], "caution": "Some of these results are doubtful; see the notes after them.", "values": {"electron_mass_mₑ": 6.3, "electron_masses_by_direction_mₑ": {"at 6° from [10−1]": 3.9, "along b": 8.2, "at 12° from [101]": 9.9}, "electron_density_of_states_mass_mₑ": 13, "effective_density_of_conduction_states_at_300_K_per_cm3": 1.1e+21, "conduction_bottom_at": "zone-boundary point k = (0.5, 0.5, −0.5)", "distance_to_the_next_conduction_band_of_its_spin_eV": 0.0, "hole_mass_mₑ": 1.0, "hole_masses_by_direction_mₑ": {"normal to the ab plane": 0.58, "along a": 1.6, "along b": 1.6}, "hole_density_of_states_mass_mₑ": 1.4, "effective_density_of_valence_states_at_300_K_per_cm3": 4e+19, "valence_top_at": "zone-boundary point k = (0, 0, 0.5)", "distance_to_the_next_valence_band_of_its_spin_eV": 0.18}, "structure": {"cell": {"a": 7.632, "b": 13.215, "c": 8.423, "beta": 107.44}, "sites": [["Li", "2a", 0, 0, 0], ["Tl", "2d", 0, 0.5, 0.5], ["Tl", "4h", 0, 0.1644, 0.5], ["Np", "4g", 0, 0.3328, 0], ["Te", "4i", 0.2682, 0, 0.7901], ["Te", "8j", 0.2428, 0.1705, 0.2174]], "relaxed_in": "r²SCAN+rVV10", "starting_structure": "a calculated one from the Alexandria database"}, "ground_state": {"method": "r²SCAN+rVV10", "program": "dft", "energy_above_hull_meV_per_atom": 49, "magnetic_order": "antiferromagnetic"}, "notes_on_the_results": {"notes": ["HSE06 puts the conduction bottom near k = (0.67, 0, −0.33), so the electrons' masses may differ from these."]}, "run_times": {"this_property": ["r²SCAN+rVV10 single point with band energies, 5 runs (12 atoms, 100 k-points, spin-polarised): from 2.9 min (bands at 52 k-points) to 7.5 min (bands at 320 k-points) on 16 vCPUs (Intel Xeon), summing to 27 min.", "BoltzTraP2, band interpolation and Boltzmann transport (12 atoms, 14 bands, 560 irreducible k-points): 7 s on 4 vCPUs (AMD EPYC).", "Together these used 7.3 vCPU-hours."]}}